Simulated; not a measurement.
{"formula": "Mg2MnO4", "space_group": "P4_122", "property": "dielectric response", "method": {"name": "r²SCAN+U (U = 1.7 eV on Mn) finite displacements for the vibrations and the Born charges, by forces and Berry phases, and HSE06 perturbation theory for the electronic permittivity, at 0 K, in its magnetic order", "program": "dft", "known_error": "In our tests of this method on magnetic insulators in which HSE06 gave a value, most of them with a U, the electronic permittivity was typically 5% from the measured one (12 crystals, whose mean errors reached 10%), and the static one typically 7% (15, many measured at room temperature, whose mean errors reached 21%)."}, "notes": ["Perturbation theory here doesn't take r²SCAN with spin, so the electronic permittivity is HSE06's, on the same structure.", "The indices and the reflectance, at normal incidence, hold well below the gap and above the vibrations, and the polarisability is by Clausius and Mossotti's relation. A single permittivity is a mean over directions, and the single index and the reflectance follow from the mean electronic permittivity. The principal indices are listed lowest first, and the birefringence is their spread.", "Tensors have x along a and y in the plane of a and b, and a Born tensor is that of the atom at its site's listed position, with a row for each direction of the field. An element's sites are numbered in the structure's order.", "The listed frequencies are harmonic, at Γ and transverse, with each degenerate set given once. Stability away from Γ wasn't calculated.", "The static permittivity is for a cell that keeps its shape, so it leaves out any part from a piezoelectric strain.", "The remaining notes are on the crystal's structure and ground state.", "In our tests on oxides, the gap in r²SCAN with a U missed measured ones by 0.5 eV on average, and was about as often too wide as too narrow.", "r²SCAN+U can choose the wrong magnetic order, or give one to a crystal that really has none."], "caution": "The crystal's structure or ground state is in some doubt; see the notes after the results.", "values": {"static_permittivity": 9.27, "electronic_permittivity": 4.03, "ionic_permittivity": 5.24, "refractive_index": 2.01, "principal_refractive_indices": [2.001, 2.001, 2.02], "birefringence": 0.019, "reflectance_below_the_gap": 0.112, "electronic_polarisability_Å3_per_formula_unit": 8.6, "static_permittivity_tensor": [[8.99, 0, 0], [0, 8.99, 0], [0, 0, 9.82]], "electronic_permittivity_tensor": [[4.0, 0, 0], [0, 4.0, 0], [0, 0, 4.08]], "born_charges_e": [{"site": "Mg1", "mean": 1.94, "tensor": [[2.67, 0, -0.78], [0, 1.22, 0], [-0.44, 0, 1.94]]}, {"site": "Mg2", "mean": 2.29, "tensor": [[2.32, -0.12, 0.38], [-0.12, 2.32, -0.38], [-0.19, 0.19, 2.22]]}, {"site": "Mn", "mean": 3.45, "tensor": [[3.48, 0, 1.07], [0, 3.24, 0], [1.3, 0, 3.64]]}, {"site": "O1", "mean": -1.95, "tensor": [[-2.3, -0.66, -0.07], [-0.7, -2.08, -0.15], [0.06, 0.16, -1.45]]}, {"site": "O2", "mean": -1.89, "tensor": [[-1.66, 0.59, -0.02], [0.5, -1.57, 0.29], [-0.31, 0.23, -2.45]]}], "infrared_active_frequencies_cm-1": [165, 212, 255, 263, 264, 266, 274, 290, 296, 299, 357, 359, 402, 413, 416, 425, 443, 447, 470, 471, 474, 487, 491, 545, 574, 595, 609, 633, 642, 657, 693], "permittivity_that_each_adds": [0.0, 0.01, 0.04, 0.14, 0.03, 0.18, 0.08, 0.0, 0.01, 0.0, 0.26, 0.01, 0.01, 0.07, 0.02, 0.97, 0.84, 0.12, 0.82, 0.34, 0.26, 0.01, 0.0, 0.0, 0.41, 0.04, 0.16, 0.19, 0.16, 0.01, 0.04], "other_optical_frequencies_cm-1": [162, 179, 185, 223, 256, 273, 300, 335, 337, 363, 383, 395, 398, 410, 421, 461, 470, 473, 512, 513, 516, 547, 567, 572, 598, 603, 633, 644, 658, 707], "highest_polar_longitudinal_frequency_cm-1": 764}, "structure": {"cell": {"a": 5.904, "c": 8.231}, "sites": [["Mg", "4a", 0, 0.2527, 0], ["Mg", "4c", 0.2496, 0.2496, 0.375], ["Mn", "4b", 0.5, 0.2506, 0], ["O", "8d", 0.0334, 0.2684, 0.7495], ["O", "8d", 0.2657, 0.4827, 0.9817]], "relaxed_in": "r²SCAN+U (U = 1.7 eV on Mn)", "starting_structure": "a guess, made by putting other elements into another crystal's structure, and relaxing or resizing it with learned potentials"}, "ground_state": {"method": "r²SCAN+U", "program": "dft", "energy_above_hull_meV_per_atom": 0, "magnetic_order": "ferromagnetic", "kind_of_order_is_decided_in_this_method": false}, "notes_on_the_results": {"notes": ["Of the 5.24 that the ions add to the mean permittivity, 0.97 comes from the vibration at 425 cm⁻¹ (kinetic energy 53% Mg and 43% O), 0.84 from that at 443 cm⁻¹ (54% O, 31% Mg and 15% Mn) and 0.82 from that at 470 cm⁻¹ (84% O). The lowest vibration that adds 0.1 or more is at 263 cm⁻¹ (49% Mg, 38% O and 13% Mn), and adds 0.14. The polar vibrations' mean frequency, weighted by what each adds and taken over inverse squares, is 428 cm⁻¹.", "The lowest optical vibration's kinetic energy is 38% Mn, 37% O and 25% Mg, and the highest one's 98% O.", "For comparison, the crystal was relaxed again and calculated wholly in PBEsol, with a U of 3.9 eV on Mn. Its volume there is 0.6% larger. Its gap on the k-mesh is then 2.22 eV. That gives a mean electronic permittivity of 4.66 and a static one of 9.79, with the lowest vibration at 155 cm⁻¹. That relaxation, and any run in PBEsol with phonons or Berry phases, count in this record's times, but not in its values.", "The remaining notes are on the crystal's structure and ground state.", "The magnetic order is undecided, since the lowest states are too close to rank with confidence.", "The gap depends on the order: in r²SCAN+U and on the same k-points, another state, with opposed spins and no net moment, has a gap that is 0.23 eV wider."]}, "run_times": {"this_property": ["r²SCAN+U finite-difference Γ-point phonons with their ground state (28 atoms, 64 k-points, spin-polarised): 10 min on 16 vCPUs (Intel Xeon).", "r²SCAN+U single point with Berry-phase polarisation, 22 runs (28 atoms, 100 k-points, spin-polarised): 20 s to 1.7 min each on 16 vCPUs, summing to 21 min.", "HSE06 single point (28 atoms, 3×3×3 k-mesh, spin-polarised): 79 s on 16 vCPUs (Intel Xeon).", "HSE06 DFPT permittivity and Born charges with their ground state (28 atoms, 3×3×3 k-mesh, further k-points of its own for the field's response, spin-polarised): 4.4 min on 32 vCPUs (Intel Xeon).", "PBEsol+U single point, 2 runs (28 atoms, spin-polarised): 16 s (36 k-points) and 42 s (150 k-points) on 4 vCPUs (AMD EPYC).", "PBEsol+U relaxation (28 atoms, 36 k-points, spin-polarised, 5 steps): 15 s on 16 vCPUs (AMD EPYC).", "PBEsol+U single point with band energies, 3 runs (28 atoms, 150 k-points, spin-polarised): from 21 s (bands at 18 k-points) to 34 s (bands at 64 k-points) on 16 vCPUs (AMD EPYC), summing to 88 s.", "PBEsol+U DFPT Γ-point phonons, permittivity and Born charges with their ground state (28 atoms, 64 k-points, further k-points of its own for the field's response, spin-polarised): 5.3 min on 16 vCPUs (Intel Xeon).", "Together these used 13 vCPU-hours."]}}